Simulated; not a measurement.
{"formula": "Y2GeO5", "space_group": "P2_1/c", "property": "effective masses", "method": {"name": "r²SCAN without spin–orbit coupling or phonons, as the bare bands' conductivity masses, averaged over each edge's carriers at 300 K", "program": "The DFT code and BoltzTraP2 26.3.1", "known_error": "We have no test on bands as narrow as its holes', whose masses depend strongly on the functional, and whose real carriers often hop as small polarons, while in our tests the electrons' masses of 12 semiconductors were 8% off HSE06's."}, "notes": ["A carrier's mass is the harmonic mean over directions.", "The distance to the next band is the least at one k-point, among the states within 0.1 eV of the edge.", "Values are capped at 50 mₑ. A heavier mass is only rough, and the interpolation's noise can make it far too light.", "Coordinates of k are in the reciprocal axes of the conventional cell.", "The remaining notes are on the crystal's structure and ground state.", "The gap in r²SCAN is typically 20 to 30% too narrow, by our tests."], "values": {"electron_mass_mₑ": 0.51, "electron_masses_by_direction_mₑ": {"at 18° from [101]": 0.48, "along b": 0.51, "along [10−1]": 0.55}, "electron_density_of_states_mass_mₑ": 0.5, "effective_density_of_conduction_states_at_300_K_per_cm3": 8.9e+18, "conduction_bottom_at": "Γ", "distance_to_the_next_conduction_band_eV": 1.07, "hole_mass_mₑ": 3.4, "hole_masses_by_direction_mₑ": {"at 3° from c": 1.5, "along b": 4.8, "at 3° from the normal to the bc plane": "over 50"}, "hole_density_of_states_mass_mₑ": 7.2, "effective_density_of_valence_states_at_300_K_per_cm3": 4.9e+20, "valence_top_at": "near k = (0.11, 0.42, −0.02)", "distance_to_the_next_valence_band_eV": 0.0}, "structure": {"cell": {"a": 9.33, "b": 6.914, "c": 6.77, "beta": 99.67}, "sites": [["Y", "4e", 0.0303, 0.1193, 0.2299], ["Y", "4e", 0.3496, 0.142, 0.9911], ["Ge", "4e", 0.2993, 0.6009, 0.9911], ["O", "4e", 0.105, 0.1206, 0.918], ["O", "4e", 0.1092, 0.6462, 0.9743], ["O", "4e", 0.2817, 0.0673, 0.2877], ["O", "4e", 0.3617, 0.0717, 0.6724], ["O", "4e", 0.4017, 0.691, 0.4921]], "relaxed_in": "r²SCAN", "starting_structure": "a calculated one from the Alexandria database"}, "ground_state": {"method": "r²SCAN", "program": "dft", "energy_above_hull_meV_per_atom": 0, "magnetic_order": "none"}, "notes_on_the_results": {"notes": ["Holes, whose edge lies at a point near k = (0.11, 0.42, −0.02): 1.53 mₑ at 3° from c, 4.76 along b and 52 at 3° from the normal to the bc plane, with a harmonic mean of 3.41. Their density-of-states mass, with all bands and valleys, is 7.23 mₑ. At the edge's own wavevector, the next band lies 0.03 eV lower. Among the states within 0.1 eV of the edge, that vertical distance falls to zero."]}, "run_times": {"this_property": ["r²SCAN single point with band energies, 5 runs (32 atoms, 24 k-points): from 20 s (bands at 40 k-points) to 41 s (bands at 320 k-points) on 16 vCPUs (AMD EPYC), summing to 2.7 min.", "r²SCAN single point with band energies (32 atoms, 24 k-points, bands at 1 k-point): 18 s on 4 vCPUs (AMD EPYC).", "BoltzTraP2, band interpolation and Boltzmann transport (32 atoms, 9 bands, 514 irreducible k-points): 5 s on 4 vCPUs (AMD EPYC).", "Together these used 44 vCPU-minutes."]}}